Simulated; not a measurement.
{"formula": "Ca4PuS5", "space_group": "I4/mmm", "property": "plasma frequency and Fermi velocity", "method": {"name": "r²SCAN", "program": "The DFT code and BoltzTraP2 26.3.1", "known_error": "In our tests on 28 metals, its plasma frequencies missed the measured ones by 13% in the median and were mostly too high, most of all in the magnets Fe and FeSn, at 1.7 and 2.6 times the measured."}, "notes": ["BoltzTraP2 interpolated the bands from 855 irreducible k-points. The sums over the Fermi surface are at 300 K, without spin–orbit coupling. The plasma frequency is Drude's, unscreened. All electrons are taken to have one mean free path λ, which isn't calculated. Correlations that make electrons heavier are left out.", "In reality an actinide's 5f bands are much changed by spin–orbit coupling and by correlation, which are left out, so these figures are only a rough guide wherever those bands reach the Fermi level.", "These are the figures of the magnetic order that is given, and can change much with that order.", "The remaining notes are on the crystal's structure and ground state.", "A partly filled 5f shell has several states in r²SCAN, and a calculation can end in one that is up to 0.1 eV per atom above the lowest, with another gap and another ranking of the magnetic orders. In our tests, r²SCAN's volumes for metals with moments on plutonium ran from 6% too small to 10% too large.", "The ground state's moments on plutonium are the spins alone, without the orbital moments that spin–orbit coupling brings. The real moments on plutonium, and their order, may be quite different, and in many such metals they vanish.", "DFT can miss strong correlation in the 5f bands of plutonium, so the real states at the Fermi level may be quite different.", "r²SCAN can give a metal moments that are too large, or that the real one lacks, and can choose the wrong order."], "caution": "Some of these results are doubtful; see the notes after them.", "structure": {"cell": {"a": 4.021, "c": 28.596}, "sites": [["Ca", "4e", 0, 0, 0.2004], ["Ca", "4e", 0, 0, 0.3992], ["Pu", "2a", 0, 0, 0], ["S", "2b", 0, 0, 0.5], ["S", "4e", 0, 0, 0.1008], ["S", "4e", 0, 0, 0.2999]], "relaxed_in": "r²SCAN", "starting_structure": "a calculated one from the Alexandria database"}, "values": {"plasma_frequency_eV": 1.01, "rms_fermi_velocity_1e5_m_per_s": 2.36, "resistivity_times_mean_free_path_1e-16_ohm_m2": 125, "lowest_plasma_frequency_eV": 0.25, "highest_plasma_frequency_eV": 1.22, "resistivity_times_mean_free_path_along_best_axis_1e-16_ohm_m2": 85.6, "resistivity_times_mean_free_path_along_worst_axis_1e-16_ohm_m2": null}, "ground_state": {"method": "r²SCAN", "program": "dft", "energy_above_hull_meV_per_atom": 22, "magnetic_order": "antiferromagnetic", "kind_of_order_is_decided_in_this_method": false}, "notes_on_the_results": {"notes": ["The plasma frequency is 1.22 eV in the ab plane and 0.25 along c, with a root mean square of 1.01. On their own k-mesh, these sums have 0.16 states per eV and atom at the Fermi level.", "The resistivity times λ is 85.6 × 10⁻¹⁶ Ω m² in the ab plane and 1500 along c, with a harmonic mean of 125. A product of over 999 isn't given as a value, since it is only rough, and the k-mesh's noise can make it far too low.", "In this method it has few carriers, whose number rests on a slight overlap of the bands, so these figures are only rough.", "The remaining notes are on the crystal's structure and ground state.", "The magnetic order is undecided, since the lowest states are too close to rank with confidence.", "Spin–orbit coupling takes the ground state's density of states at the Fermi level from 0.17 to 0.56 per eV per atom. So large a change may come from a sharp peak, and is then unreliable."]}, "run_times": {"this_property": ["r²SCAN single point with band energies, 10 runs (20 atoms, 200 k-points, spin-polarised): from 32 s (bands at 30 k-points) to 3.5 min (bands at 427 k-points) on 16 vCPUs (Intel Xeon), summing to 24 min.", "BoltzTraP2, band interpolation and Boltzmann transport, 5 runs (20 atoms, 16 bands): from 3 s (30 irreducible k-points) to 10 s (855 irreducible k-points) on 4 vCPUs (AMD EPYC), summing to 24 s.", "Together these used 6.4 vCPU-hours."]}}